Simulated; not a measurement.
{"formula": "Rb4Zr6CCl18", "space_group": "C2/m", "property": "electric field gradients and quadrupole couplings", "method": {"name": "r²SCAN+rVV10", "program": "dft", "known_error": "In our tests on 74 crystals, 83 quadrupole couplings of various elements lay typically 10% from the measured ones, and within 25% four times in five, though small ones can be far off."}, "notes": ["The gradients are for atoms at rest. Vzz is the tensor's principal value of largest size. A coupling is the size of eQVzz/h, for the isotope's tabulated quadrupole moment Q (Stone, IAEA, INDC(NDS)-0833, 2021). A site's number counts its element's sites in the structure's order.", "The remaining notes are on the crystal's structure and ground state.", "The gap of a halide in r²SCAN+rVV10 is typically 25 to 35% too narrow, by our tests."], "values": {"sites": {"Rb": {"Vzz_1e21_V_per_m2": -2.96, "asymmetry": 0.73, "isotope": "87Rb", "quadrupole_coupling_size_MHz": 9.55, "highest_NQR_line_MHz": 5.18}, "Zr1": {"Vzz_1e21_V_per_m2": -11.8, "asymmetry": 0.03, "isotope": "91Zr", "quadrupole_coupling_size_MHz": 50.1, "highest_NQR_line_MHz": 15.0}, "Zr2": {"Vzz_1e21_V_per_m2": -10.7, "asymmetry": 0.16, "isotope": "91Zr", "quadrupole_coupling_size_MHz": 45.4, "highest_NQR_line_MHz": 13.6}, "C": {"Vzz_1e21_V_per_m2": 0.092, "asymmetry": 0.16}, "Cl1": {"Vzz_1e21_V_per_m2": -5.41, "asymmetry": 0.55, "Vzz_axis": "at 87° to its shortest bond (to Zr)", "isotope": "35Cl", "quadrupole_coupling_size_MHz": 10.7, "highest_NQR_line_MHz": 5.61}, "Cl2": {"Vzz_1e21_V_per_m2": 7.14, "asymmetry": 0.16, "Vzz_axis": "towards a neighbouring Zr", "isotope": "35Cl", "quadrupole_coupling_size_MHz": 14.1, "highest_NQR_line_MHz": 7.08}, "Cl3": {"Vzz_1e21_V_per_m2": -4.97, "asymmetry": 0.51, "Vzz_axis": "at 89° to its shortest bond (to Zr)", "isotope": "35Cl", "quadrupole_coupling_size_MHz": 9.81, "highest_NQR_line_MHz": 5.12}, "Cl4": {"Vzz_1e21_V_per_m2": -4.89, "asymmetry": 0.43, "Vzz_axis": "at 88° to its shortest bond (to Zr)", "isotope": "35Cl", "quadrupole_coupling_size_MHz": 9.65, "highest_NQR_line_MHz": 4.98}, "Cl5": {"Vzz_1e21_V_per_m2": 6.26, "asymmetry": 0.12, "Vzz_axis": "towards a neighbouring Zr", "isotope": "35Cl", "quadrupole_coupling_size_MHz": 12.4, "highest_NQR_line_MHz": 6.2}, "Cl6": {"Vzz_1e21_V_per_m2": -5.18, "asymmetry": 0.62, "Vzz_axis": "at 88° to its shortest bond (to Zr)", "isotope": "35Cl", "quadrupole_coupling_size_MHz": 10.2, "highest_NQR_line_MHz": 5.43}}}, "structure": {"cell": {"a": 10.628, "b": 16.841, "c": 9.65, "beta": 115.7}, "sites": [["Rb", "8j", 0.0995, 0.3398, 0.3133], ["Zr", "4i", 0.1165, 0, 0.8473], ["Zr", "8j", 0.1475, 0.0959, 0.1522], ["C", "2a", 0, 0, 0], ["Cl", "4g", 0, 0.2131, 0], ["Cl", "4i", 0.2509, 0, 0.6808], ["Cl", "4i", 0.3293, 0, 0.3351], ["Cl", "8j", 0.0333, 0.1074, 0.3326], ["Cl", "8j", 0.1852, 0.2944, 0.672], ["Cl", "8j", 0.2067, 0.3928, 0.9992]], "relaxed_in": "r²SCAN+rVV10", "starting_structure": "a calculated one from the Materials Project"}, "ground_state": {"method": "r²SCAN+rVV10", "program": "dft", "energy_above_hull_meV_per_atom": 0, "magnetic_order": "none"}, "notes_on_the_results": {"notes": ["By Löwdin's projections, Cl1's p orbital along the axis of Vzz holds 1.87 electrons, and the two across it 1.77 each on average; Cl2's p orbital along the axis of Vzz holds 1.79 electrons, and the two across it 1.93 each on average; Cl5's p orbital along the axis of Vzz holds 1.80 electrons, and the two across it 1.93 each on average. These counts move charge from anions to cations, so they compare only between sites with like neighbours, and to about 0.03 electron. In our tests an imbalance of under 0.2 electron followed the gradient poorly."]}, "run_times": {"this_property": ["r²SCAN+rVV10 single point with electric field gradients (29 atoms, 60 k-points): 26 s on 16 vCPUs (AMD EPYC).", "r²SCAN+rVV10 single point (29 atoms, 60 k-points): 33 s on 16 vCPUs (AMD EPYC).", "Together these used 16 vCPU-minutes."]}}